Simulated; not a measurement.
{"formula": "La2C3", "space_group": "I-43d", "property": "surface energy and work function", "of": {"face": "(1 0 0)", "termination": "half a plane of C, with La2C at 0.46 Å beneath it as cut"}, "method": {"name": "r²SCAN on a slab", "program": "dft", "known_error": "In our r²SCAN tests, work functions were 0.2 eV too low on average and up to 0.7 (37 faces of 16 crystals), and five elements' mean surface energies within 21% of measurement; compounds' are untested."}, "notes": ["The surface stress is rough: in our test on one face of a metal, it went from 0.8 to 1.9 N/m with the mesh and the thickness.", "The cut leaves half of one plane on each side, and a face that ends in a whole plane can have very different values.", "The cut breaks 30.7 La–C (2.71 to 3.01 Å) and 10.2 La–La (3.62 to 3.83 Å) bonds per nm², for the two new faces together.", "The slab is bare and stoichiometric. A learned potential (PET-OMat) chose its cut and starting positions, from which r²SCAN relaxed it. A reconstruction may have been missed, and no other thickness was tried."], "caution": "Some of these results are doubtful; see the notes after them.", "values": {"surface_energy_J_per_m2": 0.95, "work_function_eV": 2.41, "tensile_surface_stress_averaged_over_directions_N_per_m": -0.1, "outer_atoms_move_out_from_slab_middle_A": {"C": {"least": -0.26, "greatest": 0.06}}}, "structure": {"cell": {"a": 8.835}, "sites": [["La", "16c", 0.0521, 0.0521, 0.0521], ["C", "24d", 0.3004, 0, 0.25]], "relaxed_in": "r²SCAN", "starting_structure": "a measured one from the Crystallography Open Database", "slab": {"atoms": 60, "thickness_A": 13.3, "surface_cell": {"a": 8.84, "b": 8.84, "gamma": 90.0}}}, "ground_state": {"method": "r²SCAN", "program": "dft", "energy_above_hull_meV_per_atom": 14, "magnetic_order": "none"}, "notes_on_the_results": {"notes": ["Relaxing moves C atoms by up to 1.0 Å, so the values are of a face that has rearranged, and may no longer end as it was cut.", "Another cut of this face gives 0.99 J/m², as the mean of its two sides."]}, "run_times": {"this_property": ["The learned potential PET-OMat, first guess at the structure, which DFT may not use (20 atoms): 8 s on 4 vCPUs (AMD EPYC).", "The learned potential PET-OMat, screening and relaxations of candidate slabs, 4 runs: from 2.9 min (at most 112 atoms, 1 face) to 8.1 min (at most 112 atoms, 7 faces) on 16 vCPUs (AMD EPYC), summing to 20 min.", "r²SCAN relaxation in a fixed cell, 6 runs (cell with vacuum): from 2.3 min (40 atoms, 25 k-points, 9 steps) to 6.3 min (60 atoms, 15 k-points, 15 steps) on 16 vCPUs (AMD EPYC), summing to 28 min.", "r²SCAN single point, 10 runs: from 70 s (20 atoms, 704 k-points) to 4.5 min (80 atoms, 32 k-points, cell with vacuum) on 16 vCPUs (AMD EPYC), summing to 26 min.", "Together these used 20 vCPU-hours.", "These runs were for 6 cuts of its faces together."]}}